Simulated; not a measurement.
{"formula": "BaAu2O4", "space_group": "I4_1/a", "property": "point defect", "of": {"defect": "interstitial Au"}, "method": {"name": "r²SCAN supercell at one k-point, searched from several starting structures in PBEsol, corrected for its size, and set against HSE06's band edges", "program": "VASP 6.6.1, with our DFT code for the band edges and the permittivity, and pydefect 0.10.1 for the correction", "known_error": "This sort of defect wasn't checked systematically, but donors' levels deeper than 0.1 eV were 0.4 eV from measured ones on average, and anion vacancies' 0.6 eV; formation energies were 0.5 eV off for Schottky and Frenkel pairs, nearly all in halides, and a like calculation of neutral oxygen vacancies was 0.8 eV off."}, "notes": ["Charges from +3 to −3 were calculated, in a supercell of 70 atoms whose images lie 10.3 Å apart. There, at one mean-value k-point, away from Γ, VASP relaxed 17 defect structures with PBEsol, and then, with r²SCAN, the best at each charge that the defect held. A relaxation stops, often at its first step in the second functional, once it is predicted to gain under 4 meV more in the first or 8 meV in the second, and that gain is counted. One that runs out of steps may have up to 50 meV left. The size correction (after Kumagai and Oba) uses a static permittivity of 9.5 to 11.4 by axis.", "Where Au has a partly filled d or f shell, its levels are less sure, since r²SCAN misplaces such a shell.", "The remaining notes are on the crystal's structure and ground state.", "In our tests on compounds of Rh, Ir, Pd, Pt or Au with oxygen or a halogen, the gap in r²SCAN was typically 30 to 50% narrower than HSE06's, which may itself be too wide."], "caution": "Some of these results are doubtful; see the notes after them.", "values": {"host_band_gap_eV": 3.1, "stable_charges": null, "transition_levels": [{"charges": "+1/0", "above_valence_band_eV": null, "below_conduction_band_eV": null}], "formation_energy_with_fermi_level_at_valence_band_top_eV": {"+2": 3.11, "+1": 2.19, "0": null}, "formation_energy_with_fermi_level_in_mid_gap_eV": 3.74, "growth_for_these_energies": {"chemical_potentials_from_elements_at_0_K_eV": {"Au": 0.0}, "in_equilibrium_with": ["elemental Au", "solid Ba₂AuO₃ (structure by analogy)"]}, "unpaired_electrons": {"+1": 0, "0": 1}}, "structure": {"origin_choice": 2, "cell": {"a": 6.472, "c": 10.27}, "sites": [["Ba", "4a", 0, 0.25, 0.125], ["Au", "8d", 0, 0, 0.5], ["O", "16f", 0.1491, 0.0153, 0.3291]], "relaxed_in": "r²SCAN", "starting_structure": "a measured one from the Crystallography Open Database"}, "ground_state": {"method": "r²SCAN", "program": "our DFT code", "energy_above_hull_meV_per_atom": 0, "magnetic_order": "none"}, "notes_on_the_results": {"notes": ["Aligned by the mean electrostatic potential, HSE06's valence-band top lies 0.89 eV below r²SCAN's, and its conduction-band bottom 0.41 eV above r²SCAN's, whose gap is 1.79 eV with the supercell's settings. These values leave out spin–orbit coupling, which narrows the ground state's gap by 0.09 eV. Unless it is said below, a deep level stays put while those edges move, so its depth changes by that edge's shift.", "At a charge of +1, it has 2 O at 2.00 Å, and one Ba atom has moved 0.9 Å away from it. At a charge of −2, with one unpaired electron and 50% of the atoms' spin on two Au, it has 3 O at 2.08 to 2.35 Å and 1 Au at 2.51 Å, and one Au atom has moved 1.2 Å away from it. At a charge of 0 the defect has the localised electron. 38% of its orbital is on one Au, with 41% in all on four O nearby. The Au's 4 bonds to O, of 1.96 to 2.05 Å, lengthen by between 0.08 and 0.13 Å.", "At a charge of −1 it or the atoms near it can rearrange, but the best such structure that was found misses being stable by 0.34 eV where it comes nearest: it has 4 O at 2.00 to 2.37 Å, and 2 Au atoms have moved 1.1 Å away from it.", "By these energies the crystal can't form from O₂ at 1000 K and 1 bar (−1.10 eV for O), so the growth that needs the least of that gas is taken, whether or not it is the best.", "The following capture's numbers are only for information, and aren't settled, since the energy of one of its two charges isn't. At a charge of 0 the defect can capture a hole from the valence-band top, which frees 2.29 eV. The atoms then move, by 3.4 amu^½ Å in mass-weighted distance, and give 0.57 eV to phonons, so the emission peaks at 1.72 eV. Of that relaxation, 0.12 eV is the correction for the cell's size, mostly for the ions' polarisation beyond it. The motion and its forces are only those within the cell. By the forces that set off that motion, the phonons' mean energy is 49 meV, and so the Huang–Rhys factor is 12. That makes the band 0.39 eV wide at half its height in the cold, and 0.46 eV at 300 K. The two states' parabolas cross 1.3 eV up, which is the classical barrier to capture without light. Any error in HSE06's gap passes into these energies.", "At a charge of 0 the electron is loosely trapped. In our tests such ones came out up to 1.1 eV deeper than in HSE06, so that charge's energy and levels aren't settled. The closed shell at a charge of −1 came out unstable beside a stable open one, from whose structure it wasn't started. So a lower form or spin of it may have been missed, and its energy and levels aren't settled. A charge more negative than −1 would be unusual for this defect, and isn't counted. Its last electrons may be trapped on the host's atoms beside it. Whether a charge more negative than 0 is stable isn't known, since that turns on an energy that this method can't give.", "These numbers aren't settled, and are only for information. The charges that came out stable are +1, 0 and −2. With the Fermi level at the valence-band top, the formation energy came out at 4.48 eV at a charge of 0, 7.69 eV at −1, 10.23 eV at −2 and 13.60 eV at −3. A localised carrier's energy is from an orbital of the distorted cell without it, and moves with its band edge from r²SCAN to HSE06. Counted from the valence-band top, the runs put the level (+1/0) at 2.29 eV and the level (0/−2) at 2.88 eV.", "With the Fermi level at the valence-band top, the formation energy is 3.65 eV at a charge of +3. By these runs that charge is never stable, and in a larger cell the defect may not keep it.", "At a charge of +2, where it isn't stable, the last carriers may be the band's own, which only so small a cell holds near the defect. Each charge's spin was chosen at a k-point that splits degenerate levels, and in PBEsol unless another came close there, so a higher one may be the true one. Only its likeliest places were calculated, so a lower one may have been missed. Only the nearest neighbours are listed, so longer bonds may be left out. HSE06 often makes so wide a gap too narrow, by a few tenths of an eV or, in the widest, by over 2 eV, so levels may lie further from one edge or both than is given, and one just inside the true gap may be missed. The edges' error also passes into the formation energies of charged states, and of those with a shallow or localised carrier."]}, "run_times": {"this_property": ["Our DFT code, r²SCAN single point (14 atoms, 4×4×4 k-mesh): 10 s on 4 vCPUs (AMD EPYC).", "Our DFT code, HSE06 single point with band energies (14 atoms, 4×4×4 k-mesh, bands at 2 k-points): 59 s on 16 vCPUs (AMD EPYC).", "Our DFT code, r²SCAN single point with band energies (14 atoms, 5×5×5 k-mesh, bands at 4 k-points): 13 s on 4 vCPUs (AMD EPYC).", "Our DFT code, r²SCAN DFPT Γ-point phonons, permittivity and Born charges with their ground state (14 atoms, 75 k-points, further k-points of its own for the field's response): 1.7 min on 4 vCPUs (Intel Xeon Platinum 8375C).", "pydefect, finite-size charge corrections, 29 runs: 2 to 3 s each on 4 vCPUs (AMD EPYC), summing to 64 s.", "Its runs, timed or not, include those on the perfect crystal, and any on an element, but not those behind its hull of competing phases."]}}